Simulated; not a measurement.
{"formula": "ScCoGe", "space_group": "P4/nmm", "property": "relaxed structure and formation energy", "method": {"name": "r²SCAN", "program": "dft", "known_error": "On magnetic metals in our tests, it missed measured formation enthalpies by 0.08 eV per atom and volumes by 2% on average. Its competing phases and elements may have used any of our builds. Put on one zero, their energies agreed within 0.13 meV per atom in nine of ten, but about one magnetic run in fifty ended in another state."}, "notes": ["A learned potential took the relaxation's first steps, and DFT finished it. No distortion of lower symmetry was looked for, except any that an order of spins or orbitals brings, so the crystal may be unstable against one.", "In our tests the cohesive energies of 22 transition metals missed by 0.4 eV per atom on average, and a compound carries its elements' errors in proportion.", "The states at the Fermi level are averaged over about 0.1 eV.", "The formation energy is relative to hcp Sc (ferromagnetic in r²SCAN, unlike the real metal; the moments lower that metal by about 40 meV per Sc atom), ferromagnetic fcc Co (lower in r²SCAN than its usual form) and diamond Ge.", "r²SCAN puts the magnetic metals Cr, Fe and Co too low in energy beside many of their compounds, so one that has been made can seem unstable, most of all where that element is among its competing phases. In our tests, the formation energies of CoSb, Co₂P, Zr₂Co, HfCo₂, FeGe, FeSi and Cr₃Si lay about 0.1 to 0.2 eV per atom above measured ones, but those of Pt's alloys with Cr or Fe (CrPt₃, FePt, FePt₃ and Fe₃Pt) lay about as far below.", "r²SCAN can give a metal moments that are too large, or that the real one lacks, and can choose the wrong order."], "values": {"formation_energy_eV_per_atom": -0.647, "energy_above_hull_meV_per_atom": 39, "cohesive_energy_eV_per_atom": 4.86, "band_gap_eV": 0.0, "states_at_fermi_level_per_eV_per_atom": 0.35, "unenhanced_sommerfeld_coefficient_mJ_per_K2_per_mol_of_atoms": 0.82, "density_g_per_cm3": 6.12, "volume_Å3_per_atom": 15.95, "magnetic_order": "antiferromagnetic", "kind_of_order_is_decided_in_this_method": true, "net_moment_μB_per_formula_unit": 0.0, "dimensions_of_bonding": 3, "is_polar": false, "nearest_neighbours_Å": {"Co–Ge": 2.42, "Sc–Co": 2.75}, "neighbours": {"Sc": "4 Co at 2.75 Å, 5 Ge (4 at 2.80 and 1 at 2.94 Å) and 4 Sc at 3.67 Å [1 more Ge at 3.39 Å]", "Co": "4 Ge at 2.42 Å, 4 Co at 2.75 Å and 4 Sc at 2.75 Å [distorted cuboctahedron]", "Ge": "4 Co at 2.42 Å and 5 Sc (4 at 2.80 and 1 at 2.94 Å)"}, "shortest_distances_of_other_pairs_Å": {"Ge–Ge": 3.89}, "lowest_mixture_of_other_formulas": [{"formula": "Sc3Co2Ge3", "space_group": "Cmcm", "share_of_atoms": 0.889, "formation_energy_eV_per_atom": -0.726, "structure_is_from": "the Materials Project"}, {"formula": "Co", "share_of_atoms": 0.111}], "energy_above_that_mixture_meV_per_atom": -2}, "structure": {"origin_choice": 2, "cell": {"a": 3.889, "c": 6.328}, "sites": [["Sc", "2c", 0.25, 0.25, 0.3074], ["Co", "2a", 0.75, 0.25, 0], ["Ge", "2c", 0.25, 0.25, 0.7721]], "relaxed_in": "r²SCAN", "before_relaxation": {"source": "a calculated one from the Alexandria database", "space_group": "P4/nmm", "origin_choice": 2, "cell": {"a": 3.875, "c": 6.375}, "sites": [["Sc", "2c", 0.25, 0.25, 0.3125], ["Co", "2a", 0.75, 0.25, 0], ["Ge", "2c", 0.25, 0.25, 0.7735]]}}, "notes_on_the_results": {"notes": ["The hull is built from a list of measured and predicted phases of these elements, in the same method. Most of those were relaxed by a learned potential and then loosely by DFT, which in a few left the potential's cell as it was. Where a further search of such a phase's structure and magnetic order ended lower and lowers the hull, that result counts.", "The crystal lies 39 meV per atom above another structure of this formula, one from the Materials Project in space group Pnma. That structure has a formation energy of −0.686 eV per atom and 15.4 Å³ per atom, and is listed with 12 atoms in its primitive cell. On its own mesh of k-points, that structure's gap is zero in r²SCAN. The Materials Project or the COD lists a sample in that space group."]}, "run_times": {"relaxation_and_ground_state": ["The learned potential PET-OMat, first guess at the structure, which DFT may not use (6 atoms): 7 s on 4 vCPUs (Intel Xeon).", "r²SCAN single point, 11 runs: from 8 s (6 atoms, 486 k-points, light settings) to 38 s (6 atoms, 968 k-points, spin-polarised) on 4 vCPUs (Intel Xeon), summing to 3.2 min.", "r²SCAN single point, 5 runs (spin-polarised, light settings): from 10 s to 16 s (both of those: 12 atoms, 250 k-points) on 16 vCPUs, summing to 67 s.", "r²SCAN relaxation, 2 runs (6 atoms, 384 k-points): 13 s (5 steps) and 19 s (6 steps) on 4 vCPUs.", "r²SCAN relaxation (6 atoms, 384 k-points, spin-polarised, 6 steps): 8 s on 16 vCPUs (AMD EPYC).", "r²SCAN single point with band energies (6 atoms, 968 k-points, bands at 209 k-points, spin-polarised): 10 s on 16 vCPUs (AMD EPYC).", "Together these used 38 vCPU-minutes."]}}